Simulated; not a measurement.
{"formula": "CaPd2P2", "space_group": "I4/mmm", "property": "surface energy and work function", "of": {"face": "(1 1 2)", "termination": "P, with CaPd2 at 0.56 Å beneath it as cut"}, "method": {"name": "r²SCAN on a slab", "program": "dft", "known_error": "In our r²SCAN tests, work functions were 0.2 eV too low on average and up to 0.7 (37 faces of 16 crystals), and five elements' mean surface energies within 21% of measurement; compounds' are untested."}, "notes": ["The surface stress is rough: in our test on one face of a metal, it went from 0.8 to 1.9 N/m with the mesh and the thickness.", "The cut breaks 12.0 Ca–P (3.12 Å), 12.0 Ca–Pd (3.19 Å), 12.0 Pd–P (2.47 Å) and 6.0 Pd–Pd (2.93 Å) bonds per nm², for the two new faces together.", "The slab is bare and stoichiometric. A learned potential (PET-OMat) chose its cut and starting positions, from which r²SCAN relaxed it. A reconstruction may have been missed, and no other thickness was tried."], "caution": "The crystal's structure or ground state is in some doubt; see the notes after the results.", "values": {"surface_energy_J_per_m2": 0.85, "work_function_eV": 4.01, "tensile_surface_stress_averaged_over_directions_N_per_m": 0.8, "outer_atoms_move_out_from_slab_middle_A": {"P": 0.04}}, "structure": {"cell": {"a": 4.143, "c": 9.705}, "sites": [["Ca", "2a", 0, 0, 0], ["Pd", "4d", 0, 0.5, 0.25], ["P", "4e", 0, 0, 0.3884]], "relaxed_in": "r²SCAN", "starting_structure": "a calculated one from the Materials Project", "slab": {"atoms": 30, "thickness_A": 15.0, "surface_cell": {"a": 5.67, "b": 5.86, "gamma": 90.0}}}, "ground_state": {"method": "r²SCAN", "program": "dft", "energy_above_hull_meV_per_atom": 0, "magnetic_order": "none"}, "notes_on_the_results": {"notes": ["The remaining notes are on the crystal's structure and ground state.", "Learned potentials relaxed some other structures of this formula and put them higher, and DFT didn't calculate them, so one may still be lower."]}, "run_times": {"this_property": ["The learned potential PET-OMat, first guess at the structure, which DFT may not use (5 atoms): 11 s on 4 vCPUs (AMD EPYC).", "The learned potential PET-OMat, screening and relaxations of candidate slabs, 3 runs (at most 112 atoms): from 32 s (1 face) to 2.1 min (12 faces) on 16 vCPUs (AMD EPYC), summing to 3.2 min.", "r²SCAN relaxation in a fixed cell, 5 runs (cell with vacuum): from 13 s (15 atoms, 81 k-points, 5 steps) to 62 s (40 atoms, 35 k-points, 5 steps) on 16 vCPUs (AMD EPYC), summing to 3.3 min.", "r²SCAN single point, 6 runs: from 21 s (10 atoms, 1,400 k-points) to 69 s (40 atoms, 70 k-points, cell with vacuum) on 16 vCPUs (AMD EPYC), summing to 4.3 min.", "r²SCAN single point, 4 runs: from 15 s (5 atoms, 14×14×14 k-mesh) to 57 s (5 atoms, 2,600 k-points) on 4 vCPUs (AMD EPYC), summing to 2.5 min.", "Together these used 3.1 vCPU-hours.", "These runs were for 5 cuts of its faces together."]}}